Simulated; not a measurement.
{"formula": "Ta2NiPd9", "space_group": "P4/mmm", "property": "magnetic ground state among collinear orders", "method": {"name": "r²SCAN", "program": "dft", "known_error": "On metals of V to Ni other than oxides and halides in our tests, it told rightly whether a magnet has a net moment or is an antiferromagnet in 82 of 96, made strong magnets' net moments 14% too large on average, and gave moments to 13 of 22 that have no magnetic order. Its competing phases and elements may have used any of our builds. Put on one zero, their energies agreed within 0.13 meV per atom in nine of ten, but about one magnetic run in fifty ended in another state."}, "notes": ["The moments are spins alone, and a site's is that within a sphere whose radius is about 0.4 of its atom's shortest bond.", "The values with spin–orbit coupling rest on a further run, with no atom moved and the spins started along c. All the others leave it out.", "Plain r²SCAN's moments in the antiferromagnetic metals that we tested were about right where the measured ones are large, but 1 to 2 μB too high where those are about 2 μB or less. Plain r²SCAN also gives moments, small or large, to many metals that have no magnetic order."], "caution": "Some of these results are doubtful; see the notes after them.", "structure": {"cell": {"a": 3.91, "c": 11.692}, "sites": [["Ta", "2g", 0, 0, 0.3225], ["Ni", "1a", 0, 0, 0], ["Pd", "1c", 0.5, 0.5, 0], ["Pd", "2e", 0, 0.5, 0.5], ["Pd", "2h", 0.5, 0.5, 0.3353], ["Pd", "4i", 0, 0.5, 0.168]], "relaxed_in": "r²SCAN", "starting_structure": "a calculated one from the Alexandria database"}, "values": {"magnetic_order": "antiferromagnetic", "kind_of_order_is_decided_in_this_method": true, "net_moment_μB_per_formula_unit": 0.0, "site_moments_μB": {"Ni": [1.17, -1.17]}, "with_spin_orbit": {"sizes_of_spin_moments_μB": {"Ni": 1.18}}, "without_it_on_the_same_k_points": {"sizes_of_spin_moments_μB": {"Ni": 1.18}}, "list_of_orders": [{"order": "the ground state's order (spins opposed in half of the Ni–Ni pairs at 3.91 Å and none at 11.68 Å)", "energy_meV_per_magnetic_atom": -55}, {"order": "spins opposed in half of the Ni–Ni pairs at 3.91 Å and all at 11.68 Å", "energy_meV_per_magnetic_atom": -54}, {"order": "spins opposed in all of the Ni–Ni pairs at 3.91 Å and all at 11.68 Å", "energy_meV_per_magnetic_atom": -6.8}, {"order": "spins opposed in all of the Ni–Ni pairs at 3.91 Å and none at 11.68 Å", "energy_meV_per_magnetic_atom": -6.6}, {"order": "parallel spins", "energy_meV_per_magnetic_atom": 0}]}, "ground_state": {"method": "r²SCAN", "program": "dft", "energy_above_hull_meV_per_atom": 41}, "notes_on_the_results": {"notes": ["By their coarse meshes of k-points, the list's energies can be several meV off.", "Spins are opposed in half of the Ni–Ni pairs at 3.91 Å and in all at 5.53 Å. The spins form alternating (100) layers, 3.9 Å apart.", "This is the lowest state found from seven collinear starts. The list's distances and energies, per Ni, are from rougher runs with fewer k-points, on the structure relaxed from parallel spins. With the two compared states relaxed and with the full k-points, this state lies 59 meV per Ni below parallel spins. The list leaves out further states, from +4.2 up."]}}